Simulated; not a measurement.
{"formula": "MgZnSeS", "space_group": "R3m", "property": "point defect", "of": {"defect": "Al on Mg's site"}, "method": {"name": "DD-RSH-CAM supercell at one k-point, with the atoms held where r²SCAN left them after a search in PBEsol, and corrected for its size", "program": "VASP 6.6.1, with our DFT code for the band gap and the permittivities, and pydefect 0.10.1 for the correction", "known_error": "Seventeen donors' levels were 0.19 eV from measured ones on average, but the six deeper than 0.1 eV were 0.4 off and the worst 1.7."}, "notes": ["Charges from +1 to −1 were calculated, in a supercell of 48 atoms whose images lie 10.6 Å apart. There, at one mean-value k-point, away from Γ, VASP relaxed twelve defect structures with PBEsol, and then, with r²SCAN, the best at each charge that the defect held. A relaxation stops, often at its first step in the second functional, once it is predicted to gain under 4 meV more in the first or 8 meV in the second, and that gain is counted. One that runs out of steps may have up to 50 meV left. The size correction (after Kumagai and Oba) uses a static permittivity of 7.6 to 7.9 by axis.", "Only the nearest neighbours are listed, so longer bonds may be left out.", "A shallow level's depth isn't the hybrid's own, since the model takes its mass and permittivity from the study in r²SCAN.", "The remaining notes are on the crystal's structure and ground state.", "The gap in r²SCAN is typically 20 to 30% too narrow, by our tests."], "structure": {"cell": {"a": 4.011, "c": 19.619}, "sites": [["Mg", "3a", 0, 0, 0], ["Zn", "3a", 0, 0, 0.4923], ["Se", "3a", 0, 0, 0.8683], ["S", "3a", 0, 0, 0.3731]], "relaxed_in": "r²SCAN", "starting_structure": "a calculated one from the Alexandria database"}, "values": {"host_band_gap_eV": 3.86, "stable_charges": [1, 0], "transition_levels": [{"charges": "+1/0", "above_valence_band_eV": 3.82, "below_conduction_band_eV": 0.04, "kind": "shallow donor"}]}, "ground_state": {"method": "r²SCAN", "program": "our DFT code", "energy_above_hull_meV_per_atom": 26, "magnetic_order": "none"}, "notes_on_the_results": {"notes": ["VASP then ran DD-RSH-CAM on three of the defect's structures and on the perfect cell, with the atoms held. Those are the states that were stable in r²SCAN or might become so, and the hybrid hasn't tested any other charge. The valence-band top is the perfect cell's highest level, moved by r²SCAN's step from its k-point to the true top, and the gap of 3.9 eV is DD-RSH-CAM's by our DFT code. DD-RSH-CAM's share of exact exchange falls from 100% at short range to 20% at long range, which is the inverse of the crystal's electronic permittivity, and is half way between at 0.4 Å.", "As the Fermi level rises through the gap, the defect's charge goes from +1 to 0. (+1/0) is shallow: no deeper state of its electron was found, and a hydrogen-like model with a calculated band mass of 0.19 free-electron masses binds it by roughly 0.042 eV. No negative state was found to be stable in the gap (though −1 misses by only 0.02 eV).", "Counting from the valence-band top, the study from r²SCAN's energies, in HSE06's gap of 3.0 eV, has (+1/0) shallow, about 0.042 eV from the conduction-band bottom by a hydrogen-like model.", "At a charge of +1, it has 3 S at 2.30 Å and 1 Se at 2.44 Å, where Mg had 3 S at 2.44 Å and 1 Se at 2.58 Å."]}, "run_times": {"this_property": ["Our DFT code, r²SCAN DFPT permittivity and Born charges with their ground state (4 atoms, 196 k-points, further k-points of its own for the field's response): 22 s on 4 vCPUs (AMD EPYC).", "Our DFT code, RPA@r²SCAN dielectric matrix at one q-point with its ground state (4 atoms, 4 k-points, 818 empty bands, 150 eV screening cutoff): 8 s on 4 vCPUs (AMD EPYC).", "Our DFT code, DD-RSH-CAM single point (4 atoms, 108 k-points): 15 s on 16 vCPUs (AMD EPYC).", "Our DFT code, r²SCAN single point (4 atoms, 108 k-points): 4 s on 4 vCPUs (AMD EPYC).", "Our DFT code, HSE06 single point (4 atoms, 108 k-points): 11 s on 16 vCPUs (AMD EPYC).", "Our DFT code, r²SCAN single point with band energies (4 atoms, 196 k-points, bands at 4 k-points): 5 s on 4 vCPUs (AMD EPYC).", "Our DFT code, r²SCAN DFPT Γ-point phonons, permittivity and Born charges with their ground state (4 atoms, 196 k-points, further k-points of its own for the field's response): 27 s on 4 vCPUs (AMD EPYC).", "pydefect, finite-size charge corrections, 16 runs: 2 to 3 s each on 4 vCPUs (AMD EPYC), summing to 36 s.", "Its runs, timed or not, include those on the perfect crystal, and the semilocal search for the defect's structures."]}}